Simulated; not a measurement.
{"formula": "CoIr3", "space_group": "P-6m2", "property": "band gap", "method": {"name": "HSE06, without phonons or spin–orbit coupling", "program": "dft", "known_error": "In our tests HSE06 closed several narrow gaps, of up to 0.3 eV, and an optical one of 0.75 eV. A zero can also be false where the real crystal has a lower symmetry."}, "notes": ["The remaining notes are on the crystal's structure and ground state.", "r²SCAN puts the magnetic metals Cr, Fe and Co too low in energy beside many of their compounds, so one that has been made can seem unstable, most of all where that element is among its competing phases.", "r²SCAN can give a metal moments that are too large, or that the real one lacks, and can choose the wrong order."], "caution": "The crystal's structure or ground state is in some doubt; see the notes after the results.", "values": {"band_gap_eV": 0.0}, "structure": {"cell": {"a": 2.7, "c": 8.592}, "sites": [["Co", "1a", 0, 0, 0], ["Ir", "1b", 0, 0, 0.5], ["Ir", "2h", "1/3", "2/3", 0.2393]], "relaxed_in": "r²SCAN", "starting_structure": "a calculated one from the Alexandria database"}, "ground_state": {"method": "r²SCAN", "program": "dft", "energy_above_hull_meV_per_atom": 48, "band_gap_eV": 0.0, "band_gap_with_spin_orbit_eV": 0.0, "magnetic_order": "antiferromagnetic", "kind_of_order_is_decided_in_this_method": false}, "notes_on_the_results": {"notes": ["The remaining notes are on the crystal's structure and ground state.", "Another structure of this formula, one built by analogy with a form of NiIr₃, in space group I4/mmm, lies 45 meV per atom below the crystal.", "The magnetic order is undecided, since the lowest states are too close to rank with confidence."]}, "run_times": {"this_property": ["HSE06 single point with band energies (8 atoms, 200 k-points, bands at 5 k-points, spin-polarised): 7.8 min on 16 vCPUs (AMD EPYC).", "HSE06 single point, with its SCF unconverged (8 atoms, 200 k-points, spin-polarised): 55 s on 16 vCPUs (AMD EPYC).", "HSE06 single point (8 atoms, 200 k-points, spin-polarised): 7.0 min on 16 vCPUs (AMD EPYC).", "Together these used 4.2 vCPU-hours."]}}